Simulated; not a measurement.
{"formula": "FeSeO4·H2O", "space_group": "C2/c", "property": "effective masses", "method": {"name": "r²SCAN+U without spin–orbit coupling or phonons, as the bare bands' conductivity masses, averaged over each edge's carriers at 300 K", "program": "The DFT code and BoltzTraP2 26.3.1"}, "notes": ["A carrier's mass is the harmonic mean over directions.", "The distance to the next band is the least at one k-point, among the states within 0.1 eV of the edge.", "The moments are held in their order, which a real crystal may have lost at 300 K. Another order, even of nearly the same energy, can halve or double a heavy mass.", "Values are capped at 50 mₑ. A heavier mass is only rough, and the interpolation's noise can make it far too light.", "These masses can depend strongly on the U, and with the same U two codes differed by a quarter in one of our tests. Real carriers in such a crystal may hop as small polarons, which are left out.", "The remaining notes are on the crystal's structure and ground state.", "In our tests on oxides, the gap in r²SCAN with a U missed measured ones by 0.5 eV on average, and was about as often too wide as too narrow.", "r²SCAN+U can choose the wrong magnetic order, or give one to a crystal that really has none."], "caution": "Some of these results are doubtful; see the notes after them.", "structure": {"cell": {"a": 7.143, "b": 8.027, "c": 7.725, "beta": 116.26}, "sites": [["Fe", "4c", 0.25, 0.25, 0], ["H", "8f", 0.0804, 0.0414, 0.7044], ["Se", "4e", 0, 0.4135, 0.25], ["O", "4e", 0, 0.8863, 0.25], ["O", "8f", -0.0091, 0.2993, 0.4218], ["O", "8f", 0.2107, 0.4659, 0.8422]], "relaxed_in": "r²SCAN+U (U = 2.5 eV on Fe)", "starting_structure": "a calculated one from the Open Quantum Materials Database"}, "values": {"electron_mass_mₑ": 0.56, "electron_masses_by_direction_mₑ": {"at 13° from the normal to the bc plane": 0.53, "along b": 0.54, "at 13° from c": 0.61}, "electron_density_of_states_mass_mₑ": 0.55, "effective_density_of_conduction_states_at_300_K_per_cm3": 1e+19, "distance_to_the_next_conduction_band_of_its_spin_eV": 1.03, "hole_mass_mₑ": "over 50", "hole_masses_by_direction_mₑ": {"at 11° from c": "over 50", "along b": "over 50", "at 11° from the normal to the bc plane": "over 50"}, "hole_density_of_states_mass_mₑ": 35, "effective_density_of_valence_states_at_300_K_per_cm3": 5.2e+21, "distance_to_the_next_valence_band_of_its_spin_eV": 0.0}, "ground_state": {"method": "r²SCAN+U", "program": "dft", "energy_above_hull_meV_per_atom": 40, "magnetic_order": "antiferromagnetic"}, "notes_on_the_results": {"notes": ["Holes: 62 mₑ at 11° from c, 180 along b and 620 at 11° from the normal to the bc plane, with a harmonic mean of 130. Their density-of-states mass, with all bands and valleys, is 35.0 mₑ. At the edge's own wavevector, the next band of its spin lies 0.02 eV lower. Among the states within 0.1 eV of the edge, that vertical distance falls to zero.", "The magnetic cell is twice as large as the crystal's primitive cell. That folds the bands, so the next band can be the same one, brought from another wavevector."], "on_the_method": {"known_error": "We have no test on magnets or on bands as narrow as its holes', whose masses depend strongly on the functional and the U, and whose real carriers often hop as small polarons."}}, "run_times": {"this_property": ["r²SCAN+U single point with band energies, 6 runs (36 atoms, 120 k-points, spin-polarised): from 59 s (bands at 52 k-points) to 2.4 min (bands at 320 k-points) on 16 vCPUs (Intel Xeon), summing to 9.0 min.", "BoltzTraP2, band interpolation and Boltzmann transport (36 atoms, 6 bands, 259 irreducible k-points): 4 s on 4 vCPUs (AMD EPYC).", "Together these used 2.4 vCPU-hours."]}}